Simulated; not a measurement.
{"formula": "Ba2Mn2As2O", "space_group": "C2/m", "property": "effective masses", "method": {"name": "r²SCAN without spin–orbit coupling or phonons, as the bare bands' conductivity masses, averaged over each edge's carriers at 300 K", "program": "The DFT code and BoltzTraP2 26.3.1", "known_error": "We have no test on magnets, whose masses depend strongly on the functional."}, "notes": ["A carrier's mass is the harmonic mean over directions.", "The distance to the next band is the least at one k-point, among the states within 0.1 eV of the edge.", "The moments are held in their order, which a real crystal may have lost at 300 K. Another order, even of nearly the same energy, can halve or double a heavy mass.", "Coordinates of k are in the reciprocal axes of the conventional cell.", "The remaining notes are on the crystal's structure and ground state.", "r²SCAN can choose the wrong magnetic order, or give one to a crystal that really has none."], "caution": "The crystal's structure or ground state is in some doubt; see the notes after the results.", "structure": {"cell": {"a": 12.037, "b": 4.199, "c": 7.53, "beta": 121.79}, "sites": [["Ba", "4i", 0.4509, 0, 0.7035], ["Mn", "4i", 0.1865, 0, 0.0678], ["As", "4i", 0.1895, 0, 0.7304], ["O", "2a", 0, 0, 0]], "relaxed_in": "r²SCAN", "starting_structure": "a calculated one from the Materials Project"}, "values": {"electron_mass_mₑ": 0.77, "electron_masses_by_direction_mₑ": {"along b": 0.54, "at 10° from c": 0.72, "at 10° from the normal to the bc plane": 1.5}, "electron_density_of_states_mass_mₑ": 0.8, "effective_density_of_conduction_states_at_300_K_per_cm3": 1.8e+19, "conduction_bottom_at": "zone-boundary point k = (1, 0, 0)", "distance_to_the_next_conduction_band_of_its_spin_eV": 0.6, "hole_mass_mₑ": 0.69, "hole_masses_by_direction_mₑ": {"along b": 0.26, "along a": 3.3, "normal to the ab plane": 7.2}, "hole_density_of_states_mass_mₑ": 1.7, "effective_density_of_valence_states_at_300_K_per_cm3": 5.4e+19, "valence_top_at": "zone-boundary point k = (1, 0, 0)", "distance_to_the_next_valence_band_of_its_spin_eV": 0.12}, "ground_state": {"method": "r²SCAN", "program": "dft", "energy_above_hull_meV_per_atom": 0, "magnetic_order": "antiferromagnetic"}, "notes_on_the_results": {"notes": ["The remaining notes are on the crystal's structure and ground state.", "Without a U, the gap in r²SCAN of a compound with moments on an open d shell can be several times too narrow."]}, "run_times": {"this_property": ["r²SCAN single point with band energies, 5 runs (7 atoms, 240 k-points, spin-polarised): from 20 s (bands at 94 k-points) to 41 s (bands at 320 k-points) on 16 vCPUs (AMD EPYC), summing to 2.6 min.", "BoltzTraP2, band interpolation and Boltzmann transport (7 atoms, 8 bands, 601 irreducible k-points): 11 s on 4 vCPUs (AMD EPYC).", "Together these used 43 vCPU-minutes."]}}